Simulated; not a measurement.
{"formula": "MgCu2Au6", "space_group": "C2/m", "property": "electric field gradients and quadrupole couplings", "method": {"name": "r²SCAN", "program": "dft", "known_error": "These runs use's own PAW data, which differ from the ground state's."}, "notes": ["The gradients are for atoms at rest. Vzz is the tensor's principal value of largest size. A coupling is the size of eQVzz/h, for the isotope's tabulated quadrupole moment Q (Stone, IAEA, INDC(NDS)-0833, 2021). A site's number counts its element's sites in the structure's order.", "Spin–orbit coupling is left out, which can move the gradients at and beside Au. In our tests it moved some heavy elements' by next to nothing, and Bi's in Bi₂Se₃ by over half."], "caution": "Some of these results are doubtful; see the notes after them.", "structure": {"cell": {"a": 8.779, "b": 4.084, "c": 8.421, "beta": 105.46}, "sites": [["Mg", "2a", 0, 0, 0], ["Cu", "4i", 0.3242, 0, 0.7694], ["Au", "4i", 0.0016, 0, 0.3185], ["Au", "4i", 0.3333, 0, 0.4435], ["Au", "4i", 0.337, 0, 0.1014]], "relaxed_in": "r²SCAN", "starting_structure": "a calculated one from the Alexandria database"}, "values": {"sites": {"Mg": {"Vzz_1e21_V_per_m2": -0.8, "asymmetry": 0.73, "isotope": "25Mg", "quadrupole_coupling_size_MHz": 3.86, "highest_NQR_line_MHz": 1.07}, "Cu": {"Vzz_1e21_V_per_m2": -0.8, "asymmetry": 0.19, "isotope": "63Cu", "quadrupole_coupling_size_MHz": 4.25, "highest_NQR_line_MHz": 2.14}, "Au1": {"Vzz_1e21_V_per_m2": 11.4, "asymmetry": 0.1, "Vzz_axis": "towards a neighbouring Mg", "isotope": "197Au", "quadrupole_coupling_size_MHz": 151, "highest_NQR_line_MHz": 75.4}, "Au2": {"Vzz_1e21_V_per_m2": -3.39, "asymmetry": 0.13, "Vzz_axis": "along a", "isotope": "197Au", "quadrupole_coupling_size_MHz": 44.9, "highest_NQR_line_MHz": 22.5}, "Au3": {"Vzz_1e21_V_per_m2": 13.4, "asymmetry": 0.47, "Vzz_axis": "at 49° to its shortest bond (to Mg)", "isotope": "197Au", "quadrupole_coupling_size_MHz": 177, "highest_NQR_line_MHz": 91.5}}}, "ground_state": {"method": "r²SCAN", "program": "dft", "energy_above_hull_meV_per_atom": 43, "magnetic_order": "none"}, "notes_on_the_results": {"notes": ["By Löwdin's projections in the DFT code, Au1's d orbitals hold 9.78 electrons, and dxy + dx²−y² − (dxz + dyz)/2 − dz² is −0.01, with z along the axis of Vzz; Au2's d orbitals hold 9.77 electrons, and dxy + dx²−y² − (dxz + dyz)/2 − dz² is +0.01, with z along the axis of Vzz; Au3's d orbitals hold 9.78 electrons, and dxy + dx²−y² − (dxz + dyz)/2 − dz² is −0.02, with z along the axis of Vzz. These counts move charge from anions to cations, so they compare only between sites with like neighbours, and to about 0.03 electron. A positive imbalance makes Vzz more positive, but uneven p orbitals, which aren't counted, often outweigh it.", "The gradient at Au1, Au2 and Au3 is less sure than the known error says. Those of linear gold(I) were 11 to 38% too small, and those of square-planar gold(III) up to 1.9 mm/s off, most of all where the measured one is near zero.", "At Mg and Cu, a coarser mesh of k-points may change the gradient by up to a quarter, or by 0.04 × 10²¹ V/m² where it is small."]}, "run_times": {"this_property": ["r²SCAN single point with electric field gradients (9 atoms, 2,800 k-points): 78 s on 16 vCPUs (Intel Xeon).", "r²SCAN single point with electric field gradients on a coarser k-mesh as a check (9 atoms, 1,296 k-points): 3.6 min on 4 vCPUs (Intel Xeon).", "r²SCAN single point (9 atoms, 576 k-points): 16 s on 16 vCPUs (AMD EPYC).", "Together these used 40 vCPU-minutes."]}}